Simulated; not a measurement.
{"formula": "InNbO4", "space_group": "C2/m", "property": "point defect", "of": {"defect": "interstitial H"}, "method": {"name": "DD-RSH-CAM supercell at one k-point, with the atoms held where r²SCAN left them after a search in PBEsol, and corrected for its size", "program": "VASP 6.6.1, with our DFT code for the band gap and the permittivities, and pydefect 0.10.1 for the correction"}, "notes": ["Charges from +1 to −3 were calculated, in a supercell of 72 atoms whose images lie 9.9 Å apart. There, at one mean-value k-point, away from Γ, VASP relaxed 17 defect structures with PBEsol, and then, with r²SCAN, the best at each charge that the defect held. A relaxation stops, often at its first step in the second functional, once it is predicted to gain under 4 meV more in the first or 8 meV in the second, and that gain is counted. One that runs out of steps may have up to 50 meV left. The size correction (after Kumagai and Oba) uses a static permittivity of 11 to 32 by axis.", "The study in r²SCAN has these doubts. A charge more negative than −1 would be unusual for this defect, and isn't counted. Its last electrons may be trapped on the host's atoms beside it. Whether a charge more negative than −1 is stable isn't known, since that turns on an energy that this method can't give. The hybrid ran only on its structures, so a level beside a charge of −2 isn't settled here either.", "Only its likeliest places were calculated, so a lower one may have been missed. Only the nearest neighbours are listed, so longer bonds may be left out.", "The remaining notes are on the crystal's structure and ground state.", "In a wide-gap oxide of Ti, V, Nb, Ta, Mo or W, the gap in r²SCAN is typically 0 to 15% below the measured edge of absorption, by our tests."], "caution": "Some of these results are doubtful; see the notes after them.", "structure": {"cell": {"a": 13.252, "b": 3.89, "c": 6.967, "beta": 107.35}, "sites": [["In", "4i", 0.1942, 0, 0.2986], ["Nb", "4i", 0.0985, 0, 0.7177], ["O", "4i", 0.0502, 0, 0.3695], ["O", "4i", 0.1312, 0, 0.9877], ["O", "4i", 0.2468, 0, 0.6472], ["O", "4i", 0.3731, 0, 0.3051]], "relaxed_in": "r²SCAN", "starting_structure": "a calculated one from the Open Quantum Materials Database"}, "values": {"host_band_gap_eV": 6.49, "stable_charges": null, "transition_levels": [{"charges": "+1/0", "above_valence_band_eV": 4.73, "below_conduction_band_eV": 1.77}]}, "ground_state": {"method": "r²SCAN", "program": "our DFT code", "energy_above_hull_meV_per_atom": 45, "magnetic_order": "none"}, "notes_on_the_results": {"notes": ["VASP then ran DD-RSH-CAM on five of the defect's structures and on the perfect cell, with the atoms held. Those are the states that were stable in r²SCAN or might become so, and the hybrid hasn't tested any other charge. The valence-band top is the perfect cell's highest level, moved by r²SCAN's step from its k-point to the true top, and the gap of 6.5 eV is DD-RSH-CAM's by our DFT code. DD-RSH-CAM's share of exact exchange falls from 100% at short range to 24% at long range, which is the inverse of the crystal's electronic permittivity, and is half way between at 0.4 Å. Where a band edge is made of d levels whose shell isn't full, DD-RSH-CAM's gap can be far too wide: by 1 to 3 eV in the monoxides from MnO to NiO (Liu et al., 2020, J. Phys.: Condens. Matter 32, 015502). In our tests it is 0.7 eV too wide in TiO₂, whose shell is empty, and in LiCoO₂, whose cobalt has no moment, it is 6.5 eV where HSE06 gives 4.2.", "At a charge of −1 it was run only without spin, between two states that have spin. So a lower state there may have been missed, and the level that skips it isn't settled.", "As the Fermi level rises through the gap, the defect's charge seems to go from +1 to 0, then −2. (+1/0) lies 4.73 eV above the valence-band top and 1.77 eV below the conduction-band bottom. (0/−2) isn't settled, and came out 5.94 eV above the valence-band top and 0.56 eV below the conduction-band bottom. It takes more than one electron at once (negative U), and there the charge −1 lies 0.34 eV higher.", "Counting from the valence-band top, the study from r²SCAN's energies, in HSE06's gap of 5.1 eV, has (+1/0) at 4.08 eV; (0/−1) at 4.26 eV; (−1/−2) at 4.56 eV; (−2/−3) at 4.69 eV. That puts (+1/0) 0.97 eV, (0/−1) 0.80 eV, (−1/−2) 0.49 eV and (−2/−3) 0.36 eV below HSE06's conduction-band bottom. Not all of that study's levels are settled.", "At a charge of +1, it has 1 O at 1.02 Å. At a charge of 0, with one unpaired electron and 87% of the atoms' spin on one Nb, it has 1 O at 0.99 Å. At a charge of −2, with one unpaired electron and 55% of the atoms' spin on one Nb, it has 1 In at 1.96 Å, 1 Nb at 2.00 Å and 1 O at 2.35 Å, and one O atom has moved 1.1 Å away from it.", "At a charge of −2, DD-RSH-CAM leaves a force of 1.4 eV/Å, net of any in the perfect cell, on an atom, so that state might gain up to some tenths of an eV by relaxing.", "The remaining notes are on the crystal's structure and ground state.", "The crystal lies 45 meV per atom above another structure of this formula, a measured one (COD 1524100) in space group P2/c."], "on_the_method": {"known_error": "This sort of defect wasn't checked systematically, but donors' levels deeper than 0.1 eV were 0.4 eV from measured ones on average, and anion vacancies' 0.2 eV."}}, "run_times": {"this_property": ["Our DFT code, r²SCAN DFPT permittivity and Born charges with their ground state (12 atoms, 72 k-points, further k-points of its own for the field's response): 16 s on 16 vCPUs (AMD EPYC).", "Our DFT code, RPA@r²SCAN dielectric matrix at one q-point with its ground state (12 atoms, 4 k-points, 715 empty bands, 150 eV screening cutoff): 10 s on 16 vCPUs (AMD EPYC).", "Our DFT code, DD-RSH-CAM single point (12 atoms, 36 k-points): 23 s on 16 vCPUs (AMD EPYC).", "Our DFT code, DD-RSH-CAM's screened stand-in single point with band energies (12 atoms, 36 k-points, bands at 5 k-points): 44 s on 16 vCPUs (Intel Xeon).", "Our DFT code, r²SCAN single point (12 atoms, 72 k-points): 7 s on 4 vCPUs (Intel Xeon).", "Our DFT code, HSE06 single point with band energies (12 atoms, 36 k-points, bands at 5 k-points): 40 s on 16 vCPUs (Intel Xeon).", "Our DFT code, r²SCAN single point with band energies (12 atoms, 135 k-points, bands at 4 k-points): 13 s on 4 vCPUs (Intel Xeon).", "Our DFT code, r²SCAN DFPT Γ-point phonons, permittivity and Born charges with their ground state (12 atoms, 72 k-points, further k-points of its own for the field's response): 22 s on 16 vCPUs (AMD EPYC).", "pydefect, finite-size charge corrections, 23 runs: 2 to 4 s each on 4 vCPUs, summing to 56 s.", "Its runs, timed or not, include those on the perfect crystal, and the semilocal search for the defect's structures."]}}